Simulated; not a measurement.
{"formula": "BaY2O4", "space_group": "Fd-3m", "property": "elastic stiffness", "method": {"name": "r²SCAN, from the stresses under strains of about 1% with the atoms relaxed, at 0 K", "program": "dft", "known_error": "In our tests of r²SCAN on semiconductors and insulators without moments, the bulk modulus was typically 6% from the measured one (167 crystals), and the shear modulus 4%, mostly too high (57)."}, "notes": ["The constants are the independent ones, in Voigt's notation.", "The first three moduli are a polycrystal's, as Hill's means of Reuss's and Voigt's bounds, and they give the sound speeds and the Debye temperature. The hydrostatic bulk modulus is a single crystal's, in the limit of zero pressure. The minimum conductivity is Cahill's estimate of what vibrations alone would carry in the same solid fully disordered, at high temperature, and isn't the crystal's.", "An elastically stable crystal can still have unstable vibrations.", "The remaining notes are on the crystal's structure and ground state.", "The gap in r²SCAN is typically 20 to 30% too narrow, by our tests."], "caution": "The crystal's structure or ground state is in some doubt; see the notes after the results.", "structure": {"origin_choice": 2, "cell": {"a": 9.956}, "sites": [["Ba", "8a", 0.125, 0.125, 0.125], ["Y", "16d", 0.5, 0.5, 0.5], ["O", "32e", 0.2706, 0.2706, 0.2706]], "relaxed_in": "r²SCAN", "starting_structure": "a calculated one from the Open Quantum Materials Database"}, "values": {"bulk_modulus_GPa": 112, "shear_modulus_GPa": 33.9, "young_modulus_GPa": 92.3, "poisson_ratio": 0.36, "elastically_stable": true, "elastic_constants_GPa": {"C11": 138, "C12": 98.6, "C44": 48.5}, "density_g_per_cm3": 5.1, "hydrostatic_bulk_modulus_GPa": 112, "bulk_modulus_bounds_GPa": [112, 112], "shear_modulus_bounds_GPa": [30.7, 37.0], "universal_anisotropy_index": 1.0, "bulk_over_shear_modulus": 3.3, "young_moduli_along_x_y_z_GPa": [56.2, 56.2, 56.2], "linear_compressibilities_along_x_y_z_per_TPa": [2.98, 2.98, 2.98], "longitudinal_sound_speed_km_per_s": 5.55, "transverse_sound_speed_km_per_s": 2.58, "mean_sound_speed_km_per_s": 2.9, "debye_temperature_K": 332, "minimum_lattice_thermal_conductivity_W_per_m_K": 0.88}, "measured": ["Measured on BaY2O4 (orthorhombic, Pnma): Young's modulus 108 GPa."], "ground_state": {"method": "r²SCAN", "program": "dft", "energy_above_hull_meV_per_atom": 31, "magnetic_order": "none"}, "notes_on_the_results": {"notes": ["The remaining notes are on the crystal's structure and ground state.", "The crystal lies 31 meV per atom above another structure of this formula, one from the Materials Project in space group Pnma."]}, "run_times": {"this_property": ["r²SCAN relaxation in a fixed cell for the elastic constants (14 atoms, 4×4×4 k-mesh, 4 steps): 10 s on 16 vCPUs (AMD EPYC).", "r²SCAN relaxation in a fixed cell for the elastic constants, 2 runs (14 atoms, 4×4×4 k-mesh): 10 s (1 step) and 24 s (4 steps) on 4 vCPUs (AMD EPYC).", "Together these used 4.9 vCPU-minutes."]}}